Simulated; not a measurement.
{"formula": "NbSeO5", "space_group": "P1", "property": "band gap", "method": {"name": "HSE06, without phonons or spin–orbit coupling, but for the values that name the coupling", "program": "dft"}, "notes": ["HSE06's band edges were sought on its k-mesh, at points where the ground state's bands lie at or near their edges, and where its own levels pointed to a narrower gap. So a place that symmetry doesn't fix is usually taken from those bands, and is only rough.", "Coordinates of k are in the reciprocal axes of the conventional cell."], "values": {"band_gap_eV": 4.2, "gap_type": "indirect", "valence_top_at": "near k = (0.36, −0.3, 0.47)", "conduction_bottom_at": "zone-boundary point k = (0.5, 0, 0)", "least_direct_gap_eV": 4.32, "least_direct_gap_at": "zone-boundary point k = (0.5, 0.5, 0.5)", "band_gap_with_spin_orbit_eV": 4.18}, "structure": {"cell": {"a": 5.156, "b": 5.6, "c": 7.374, "alpha": 72.08, "beta": 69.9, "gamma": 84.29}, "sites": [["Nb", "1a", 0, 0, 0], ["Nb", "1a", 0.05, 0.9428, 0.5009], ["Se", "1a", 0.4379, 0.5808, 0.204], ["Se", "1a", 0.6074, 0.3734, 0.7203], ["O", "1a", -0.0115, 0.8737, 0.7832], ["O", "1a", 0.2018, 0.6299, 0.4163], ["O", "1a", 0.3163, 0.7763, 0.018], ["O", "1a", 0.2765, 0.2961, 0.8083], ["O", "1a", 0.3558, 0.1004, 0.4144], ["O", "1a", 0.6402, 0.674, 0.6306], ["O", "1a", 0.7037, 0.7552, 0.1838], ["O", "1a", 0.721, 0.2718, 0.9185], ["O", "1a", 0.7626, 0.239, 0.5423], ["O", "1a", 0.9804, 0.0767, 0.23]], "relaxed_in": "r²SCAN+rVV10", "starting_structure": "a calculated one from the Alexandria database"}, "ground_state": {"method": "r²SCAN+rVV10", "program": "dft", "energy_above_hull_meV_per_atom": 56, "band_gap_eV": 3.17, "magnetic_order": "none"}, "notes_on_the_results": {"notes": ["The gap with spin–orbit coupling is HSE06's, less the 0.02 eV that the coupling takes from the gap in r²SCAN on this structure."], "on_the_method": {"known_error": "In our tests on 35 oxides of early transition metals to which it gave over 4 eV, HSE06's gap was always wider than the measured one, mostly an edge of absorption, by 1.0 eV on average."}}, "run_times": {"this_property": ["HSE06 single point with band energies (14 atoms, 36 k-points, bands at 9 k-points): 37 s on 16 vCPUs (Intel Xeon).", "r²SCAN single point (14 atoms, 48 k-points): 13 s on 4 vCPUs (AMD EPYC).", "r²SCAN single point (14 atoms, 225 k-points): 13 s on 16 vCPUs (AMD EPYC).", "r²SCAN single point with band energies, 2 runs (14 atoms, 48 k-points): 10 s (bands at 59 k-points) and 17 s (bands at 191 k-points) on 16 vCPUs (AMD EPYC).", "r²SCAN single point with band energies (14 atoms, 48 k-points, bands at 15 k-points): 14 s on 4 vCPUs (AMD EPYC).", "r²SCAN+SOC single point with band energies (14 atoms, 48 k-points, with a search for the band edges over many further k-points): 32 s on 16 vCPUs (AMD EPYC).", "Together these used 31 vCPU-minutes.", "Of these, the runs added for a study of the band edges with spin–orbit coupling (methods run: r²SCAN, r²SCAN+SOC) used 21 vCPU-minutes.", "A calculation may also rest on runs that weren't added for it."]}}